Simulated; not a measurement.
{"formula": "BaN2F", "space_group": "Pmmn", "property": "relaxed structure and formation energy", "method": {"name": "r²SCAN", "program": "dft", "known_error": "On compounds other than oxides and halides in our tests, it missed measured formation enthalpies by 0.06 eV per atom and volumes by 1.6% on average. Its competing phases and elements may have used any of our builds. Put on one zero, their energies agreed within 0.13 meV per atom in nine of ten, but about one magnetic run in fifty ended in another state."}, "notes": ["A learned potential took the relaxation's first steps, and DFT finished it. No distortion of lower symmetry was looked for, except any that an order of spins or orbitals brings, so the crystal may be unstable against one.", "The hull is built from a list of measured and predicted phases of these elements, in the same method. Most of those were relaxed by a learned potential and then loosely by DFT, which in a few left the potential's cell as it was.", "The formation energy is relative to bcc Ba, N₂ molecules and F₂ molecules.", "Our list of phases has no other structure of this formula, so none was compared.", "r²SCAN can give a metal moments that are too large, or that the real one lacks, and can choose the wrong order."], "caution": "Some of these results are doubtful; see the notes after them.", "values": {"formation_energy_eV_per_atom": -1.759, "energy_above_hull_meV_per_atom": 68, "cohesive_energy_eV_per_atom": 4.88, "band_gap_eV": 0.0, "states_at_fermi_level_per_eV_per_atom": 0.05, "unenhanced_sommerfeld_coefficient_mJ_per_K2_per_mol_of_atoms": 0.11, "density_g_per_cm3": 4.44, "volume_Å3_per_atom": 17.24, "magnetic_order": "ferromagnetic", "kind_of_order_is_decided_in_this_method": false, "net_moment_μB_per_formula_unit": 1.0, "dimensions_of_bonding": 3, "is_polar": false, "nearest_neighbours_Å": {"N–N": 1.17, "Ba–F": 2.67}, "neighbours": {"Ba": "4 F (2 at 2.67 and 2 at 2.68 Å) and 6 N (4 at 2.97 and 2 at 2.98 Å)", "N": "1 N at 1.17 Å and 3 Ba (2 at 2.97 and 1 at 2.98 Å)", "F": "4 Ba (2 at 2.67 and 2 at 2.68 Å)"}, "lowest_mixture_of_other_formulas": [{"formula": "BaF2", "space_group": "Fm-3m", "share_of_atoms": 0.375, "formation_energy_eV_per_atom": -4.183, "structure_is_from": "the Materials Project"}, {"formula": "BaN2", "space_group": "C2/c", "share_of_atoms": 0.375, "formation_energy_eV_per_atom": -0.68, "structure_is_from": "the Materials Project"}, {"formula": "N2", "space_group": "Pa-3", "share_of_atoms": 0.25, "formation_energy_eV_per_atom": -0.016, "structure_is_from": "the Materials Project"}], "energy_above_that_mixture_meV_per_atom": 68}, "structure": {"origin_choice": 2, "cell": {"a": 4.27, "b": 4.688, "c": 6.892}, "sites": [["Ba", "2a", 0.25, 0.25, 0.2094], ["N", "4e", 0.25, 0.1251, 0.6341], ["F", "2b", 0.25, 0.75, 0.0248]], "relaxed_in": "r²SCAN", "before_relaxation": {"source": "a calculated one from the Alexandria database", "space_group": "Pmmn", "origin_choice": 2, "cell": {"a": 4.302, "b": 4.739, "c": 7.056}, "sites": [["Ba", "2a", 0.25, 0.25, 0.2104], ["N", "4e", 0.25, 0.125, 0.6329], ["F", "2b", 0.25, 0.75, 0.0234]]}}, "notes_on_the_results": {"notes": ["The states at the Fermi level are averaged over about 0.1 eV. Its bands overlap so little that this average may be what gives it most of them, so they and the Sommerfeld coefficient are only rough.", "Another state ties with parallel spins, which are shown by convention.", "Through its 6 N and 4 F, Ba shares faces with 2 Ba, edges with 8 Ba, and corners with 2 Ba.", "The magnetic order is undecided, since the lowest states are too close to rank with confidence.", "It has no gap, as the valence and conduction bands overlap, by at least 0.05 eV.", "Its bands, in r²SCAN, touch or overlap only slightly, and that functional can close a real gap."]}, "run_times": {"relaxation_and_ground_state": ["r²SCAN single point, 18 runs: from 6 s (8 atoms, 90 k-points, light settings) to 20 s (8 atoms, 280 k-points, spin-polarised) on 4 vCPUs (AMD EPYC), summing to 3.8 min.", "r²SCAN single point, 2 runs (spin-polarised): 8 s (16 atoms, 140 k-points) and 10 s (8 atoms, 640 k-points) on 16 vCPUs (AMD EPYC).", "r²SCAN relaxation (8 atoms, 144 k-points, spin-polarised, 7 steps): 8 s on 16 vCPUs (AMD EPYC).", "r²SCAN single point with band energies, 2 runs (8 atoms, 280 k-points, spin-polarised): 11 s (bands at 284 k-points) and 19 s (bands at 871 k-points) on 16 vCPUs (AMD EPYC).", "r²SCAN single point with band energies, 3 runs (8 atoms, 280 k-points, spin-polarised): from 17 s (bands at 11 k-points) to 22 s (bands at 33 k-points) on 4 vCPUs (AMD EPYC), summing to 60 s.", "Together these used 34 vCPU-minutes."]}}